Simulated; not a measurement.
{"formula": "Zr3Rh2Au", "space_group": "P4/mmm", "property": "optical response and colour of a metal", "method": {"name": "r²SCAN", "program": "dft", "known_error": "In our tests on 21 metals, its reflectance near 633 nm missed the measured one by 4 percentage points in the median, but by 19 to 28 in copper, TiN and AuAl₂, and in an earlier test by 38 in VN."}, "notes": ["The spectrum is that of independent particles, without local fields or spin–orbit coupling. The free electrons' damping isn't calculated, but taken as 0.1 eV. The transitions between bands are smeared by 0.1 eV, and their lifetimes, which would smooth peaks and dips, are left out.", "A reflectance is a flat surface's at normal incidence, and the colour is that of its mirror reflection in daylight. They and ε are means over polarisations. The film is free-standing and has that mean ε, and the sunlight is AM1.5G. The sphere is far smaller than the wavelength, and a value for a range is a mean over photon energy. The dip is the lowest clear local minimum from 390 to 750 nm, and its place is only rough.", "The lowest plasmon is taken as the first energy at which ε₁ rises through zero with an ε₂ under 2, or under 5 if that zero is sharp. The strongest peak of energy loss can lie far higher. Over 8 eV ε₁ often grazes zero, so the plasmon can be many eV wide, and another zero could have counted. Its energy hasn't been tested against measurement."], "structure": {"cell": {"a": 3.258, "c": 10.408}, "sites": [["Zr", "1a", 0, 0, 0], ["Zr", "2g", 0, 0, 0.3171], ["Rh", "2h", 0.5, 0.5, 0.1559], ["Au", "1d", 0.5, 0.5, 0.5]], "relaxed_in": "r²SCAN", "starting_structure": "a calculated one from the Alexandria database"}, "values": {"unscreened_plasma_energy_of_free_electrons_eV": 5.15, "least_unscreened_plasma_energy_over_polarisations_eV": 2.86, "polarisation_of_plasmon_and_onset": "across c", "lowest_plasmon_eV": 12.2, "interband_onset_eV": null, "reflectance_percent": {"450 nm": 33, "550 nm": 46, "633 nm": 63, "650 nm": 65}, "permittivity_at_633_nm": {"ε1": -8.0, "ε2": 9.8}, "dip_in_reflectance": {"wavelength_nm": 480, "reflectance_percent": 32}, "interband_ε2": {"0.5 eV": 112, "0.75 eV": 68, "1 eV": 39, "1.25 eV": 24, "1.5 eV": 15, "2 eV": 9.0, "3 eV": 8.9, "5 eV": 11}, "plasmonic_quality_−ε1/ε2_at_633_nm": 0.81, "colour_CIELAB": {"L*": 75, "a*": 11, "b*": 18, "C*": 21}, "sunlight_absorbed_by_an_opaque_piece_percent": 36, "daylight_through_a_10_nm_film_percent": 47, "width_of_hyperbolic_range_eV": 0.0, "absorption_of_a_small_sphere_in_water_um2_per_um3": {"400 to 700 nm": 23, "700 to 1350 nm": 4.3}, "mean_interband_ε2_from_800_to_2500_nm": 47}, "ground_state": {"method": "r²SCAN", "program": "dft", "energy_above_hull_meV_per_atom": 88, "magnetic_order": "none"}, "notes_on_the_results": {"notes": ["The free electrons' plasma energy is 5.15 eV (6.0 across c and 2.9 along c). The plasmon is given for light polarised across c, where the crystal conducts best. That polarisation's ε₁ first rises through zero at 2.34 eV, but with an ε₂ of 6.8 that is too damped to count as a plasmon. The lowest zero that is sharp, or has little loss, is the plasmon at 12.20 eV.", "Up to 8 eV, the mean ε₂ of the transitions between bands has a local peak of 17 at 4.1 eV. For light polarised across c, the ε₂ of the transitions between bands is already over 1 at 0.3 eV, the lowest energy that is looked at, so no onset is given. A clear window, in which it stays under 1 just above the plasmon, is looked for only where the plasmon lies under 5 eV.", "At 633 nm, depending on the polarisation, it reflects 61% across c and 67% along c, a contrast of 5 points by the unrounded values.", "Between 0.5 and 5 eV, a small sphere of it in water absorbs with its most prominent peak at 2.28 eV, where its cross-section for each volume is 33 μm² per μm³ and ε is −4.1 + 7.2i for the polarisation that absorbs most. By 5 eV that cross-section has risen further, to 48. The sphere's plasmon needs ε₁ near −3.5 and a small ε₂.", "From 0.3 eV, the lowest energy that is looked at, to 0.53 eV, ε₁ is negative for one polarisation and positive for another, and that is the widest of several such stretches. But to count as hyperbolic it has to be larger in size than ε₂ in both, and no such range is 0.05 eV wide. Within that stretch it comes nearest at 0.40 eV, where ε is −190 + 156i across c and 32 + 164i along c."]}, "run_times": {"this_property": ["r²SCAN single point with independent-particle optics (6 atoms, 588 k-points, 147-point k-mesh for the optics, 105 bands, k·p interpolation between the k-points): 43 s on 4 vCPUs (AMD EPYC)."]}}